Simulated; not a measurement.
{"formula": "Sc2In4O9", "space_group": "P-3c1", "property": "point defect", "of": {"defect": "interstitial O"}, "method": {"name": "HSE06 supercell at one k-point, with the atoms held where r²SCAN left them after a search in PBEsol, and corrected for its size", "program": "VASP 6.6.1, with our DFT code for the band gap and the permittivities, and pydefect 0.10.1 for the correction", "known_error": "This sort of defect wasn't checked systematically, but donors' levels deeper than 0.1 eV were 0.3 eV from measured ones on average, and anion vacancies' 0.5 eV."}, "notes": ["Charges from +2 to −2 were calculated, in a supercell of 120 atoms whose images lie 10.9 Å apart. There, at one mean-value k-point, away from Γ, VASP relaxed 19 defect structures with PBEsol, and then, with r²SCAN, the best at each charge that the defect held. A relaxation stops, often at its first step in the second functional, once it is predicted to gain under 4 meV more in the first or 8 meV in the second, and that gain is counted. One that runs out of steps may have up to 50 meV left. The size correction (after Kumagai and Oba) uses a static permittivity of 13.3 to 15.8 by axis.", "Each charge's spin was chosen at a k-point that splits degenerate levels, and in PBEsol unless another came close there, so a higher one may be the true one. Only its likeliest places were calculated, so a lower one may have been missed. Only the nearest neighbours are listed, so longer bonds may be left out.", "The remaining notes are on the crystal's structure and ground state.", "The gap in r²SCAN is typically 20 to 30% too narrow, by our tests."], "caution": "Some of these results are doubtful; see the notes after them.", "structure": {"cell": {"a": 5.441, "c": 14.524}, "sites": [["Sc", "4c", 0, 0, 0.1448], ["In", "4d", "1/3", "2/3", 0.0233], ["In", "4d", "1/3", "2/3", 0.3096], ["O", "6f", 0.2903, 0, 0.25], ["O", "12g", 0.0359, 0.3604, 0.9161]], "relaxed_in": "r²SCAN", "starting_structure": "a calculated one from the Alexandria database"}, "values": {"host_band_gap_eV": 4.01, "stable_charges": [2, 1, 0, -2], "transition_levels": [{"charges": "+2/+1", "above_valence_band_eV": 0.48, "below_conduction_band_eV": 3.52}, {"charges": "+1/0", "above_valence_band_eV": 0.65, "below_conduction_band_eV": 3.36}, {"charges": "0/-2", "above_valence_band_eV": 2.7, "below_conduction_band_eV": 1.31}]}, "ground_state": {"method": "r²SCAN", "program": "our DFT code", "energy_above_hull_meV_per_atom": 41, "magnetic_order": "none"}, "notes_on_the_results": {"notes": ["VASP then ran HSE06 on five of the defect's structures and on the perfect cell, with the atoms held. Those are the states that were stable in r²SCAN or might become so, and the hybrid hasn't tested any other charge. The valence-band top is the perfect cell's highest level, moved by r²SCAN's step from its k-point to the true top, and the gap of 4.0 eV is HSE06's by our DFT code.", "As the Fermi level rises through the gap, the defect's charge goes from +2 to +1, then 0, then −2. (+2/+1) lies 0.48 eV above the valence-band top and 3.52 eV below the conduction-band bottom. (+1/0) lies 0.65 eV above the valence-band top and 3.36 eV below the conduction-band bottom. (0/−2) lies 2.70 eV above the valence-band top and 1.31 eV below the conduction-band bottom. It takes more than one electron at once (negative U), and there the charge −1 lies 0.25 eV higher.", "Counting from the valence-band top, the study from r²SCAN's energies, in the same gap, has (+2/+1) at 0.71 eV; (+1/0) at 0.90 eV; (0/−2) at 2.55 eV.", "At a charge of −2, it has 2 Sc at 2.09 to 2.21 Å, 2 In at 2.19 to 2.24 Å and 3 O at 2.43 to 2.51 Å, and one O atom has moved 1.3 Å away from it. At a charge of 0, it has 1 O at 1.54 Å, and one O atom has moved 0.7 Å away from it. At a charge of +1, with one unpaired electron and 72% of the atoms' spin on two O, it has 1 O at 1.45 Å, and one O atom has moved 0.7 Å away from it. At a charge of +2, with two unpaired electrons and 54% of the atoms' spin on two O, it has 1 O at 1.40 Å.", "At a charge of +1, HSE06 leaves a force of 2.6 eV/Å, net of any in the perfect cell, on an atom, so that state might gain up to some tenths of an eV by relaxing.", "The charge +1 is stable by only 0.09 eV, which is within this method's error, so it may not be stable at all. HSE06 often makes so wide a gap too narrow, by a few tenths of an eV or, in the widest, by over 2 eV, so levels may lie further from one edge or both than is given, and one just inside the true gap may be missed."]}, "run_times": {"this_property": ["Our DFT code, r²SCAN single point (30 atoms, 36 k-points): 14 s on 4 vCPUs (Intel Xeon).", "Our DFT code, HSE06 single point with band energies (30 atoms, 36 k-points, bands at 2 k-points): 3.5 min on 16 vCPUs (Intel Xeon).", "Our DFT code, r²SCAN single point with band energies (30 atoms, 54 k-points, bands at 4 k-points): 11 s on 4 vCPUs (Intel Xeon 6975P-C).", "Our DFT code, r²SCAN DFPT Γ-point phonons, permittivity and Born charges with their ground state (30 atoms, 36 k-points, further k-points of its own for the field's response): 2.0 min on 16 vCPUs (Intel Xeon).", "pydefect, finite-size charge corrections, 20 runs: 2 to 3 s each on 4 vCPUs (AMD EPYC), summing to 57 s.", "Its runs, timed or not, include those on the perfect crystal, and the semilocal search for the defect's structures."]}}